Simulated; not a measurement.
{"formula": "CaAgAl3", "space_group": "I4mm", "property": "relaxed structure and formation energy", "method": {"name": "r²SCAN", "program": "dft", "known_error": "On alloys and other crystals with few anions or none in our tests, it missed measured formation enthalpies by 0.05 eV per atom and volumes by 1.5% on average. Its competing phases and elements may have used one too. Put on one zero, their energies agreed within 0.13 meV per atom in nine of ten, but about one magnetic run in fifty ended in another state."}, "notes": ["A learned potential took the relaxation's first steps, and DFT finished it. No distortion of lower symmetry was looked for, except any that an order of spins or orbitals brings, so the crystal may be unstable against one.", "The hull is built from a list of measured and predicted phases of these elements, in the same method. Most of those were relaxed by a learned potential and then loosely by DFT, which in a few left the potential's cell as it was.", "In our tests the cohesive energies of 22 transition metals missed by 0.4 eV per atom on average, and a compound carries its elements' errors in proportion.", "The states at the Fermi level are averaged over about 0.1 eV.", "A label such as Al1 counts that element's sites, in the structure's order.", "The formation energy is relative to fcc Ca, fcc Ag and fcc Al.", "Our list of phases has no other structure of this formula, so none was compared."], "values": {"formation_energy_eV_per_atom": -0.299, "energy_above_hull_meV_per_atom": 3, "cohesive_energy_eV_per_atom": 3.44, "band_gap_eV": 0.0, "states_at_fermi_level_per_eV_per_atom": 0.38, "unenhanced_sommerfeld_coefficient_mJ_per_K2_per_mol_of_atoms": 0.89, "density_g_per_cm3": 3.72, "volume_Å3_per_atom": 20.44, "magnetic_order": "none", "dimensions_of_bonding": 3, "is_polar": true, "nearest_neighbours_Å": {"Ag–Al": 2.58, "Ca–Ag": 3.21}, "neighbours": {"Ca": "4 Ag at 3.21 Å and 12 Al (4 at 3.21, 4 at 3.60 and 4 at 3.63 Å)", "Ag": "5 Al (1 at 2.58 and 4 at 2.66 Å) and 4 Ca at 3.21 Å", "Al1": "1 Ag at 2.58 Å, 4 Al at 2.67 Å and 4 Ca at 3.21 Å", "Al2": "2 Ag at 2.66 Å, 6 Al (2 at 2.67 and 4 at 2.94 Å) and 4 Ca (2 at 3.60 and 2 at 3.63 Å)"}, "lowest_mixture_of_other_formulas": [{"formula": "Ca2AgAl7", "space_group": "P4mm", "share_of_atoms": 0.4, "formation_energy_eV_per_atom": -0.278, "structure_is_by_analogy": true}, {"formula": "CaAg2Al3", "space_group": "P6/mmm", "share_of_atoms": 0.36, "formation_energy_eV_per_atom": -0.302, "structure_is_from": "Alexandria"}, {"formula": "Ca3Ag2Al7", "space_group": "R-3m", "share_of_atoms": 0.24, "formation_energy_eV_per_atom": -0.338, "structure_is_from": "the Materials Project"}], "energy_above_that_mixture_meV_per_atom": 3}, "structure": {"cell": {"a": 4.157, "c": 11.825}, "sites": [["Ca", "2a", 0, 0, 0], ["Ag", "2a", 0, 0, 0.3919], ["Al", "2a", 0, 0, 0.61], ["Al", "4b", 0, 0.5, 0.2519]], "relaxed_in": "r²SCAN", "before_relaxation": {"source": "a guess, made by putting other elements into another crystal's structure, and relaxing or resizing it with learned potentials", "space_group": "I4mm", "cell": {"a": 4.188, "c": 11.695}, "sites": [["Ca", "2a", 0, 0, 0], ["Ag", "2a", 0, 0, 0.3875], ["Al", "2a", 0, 0, 0.6069], ["Al", "4b", 0, 0.5, 0.2483]]}}, "notes_on_the_results": {"notes": ["The relaxed crystal is itself among the listed phases, one built by analogy with a form of CaAuAl₃.", "No moments survive from a start with parallel spins."]}, "run_times": {"relaxation_and_ground_state": ["The learned potential PET-MAD, first guess at the structure, which DFT may not use (5 atoms): 15 s on 4 vCPUs (AMD EPYC).", "r²SCAN single point, 4 runs (5 atoms): from 7 s (288 k-points, light settings) to 13 s (288 k-points, spin-polarised, light settings) on 4 vCPUs (AMD EPYC), summing to 42 s.", "r²SCAN relaxation, 2 runs (5 atoms, 5 steps): 15 s (400 k-points) and 21 s (864 k-points) on 4 vCPUs (AMD EPYC).", "r²SCAN single point with band energies (5 atoms, 512 k-points, bands at 187 k-points): 18 s on 4 vCPUs (AMD EPYC).", "Together these used 7.4 vCPU-minutes."]}}